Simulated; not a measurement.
{"formula": "Ba3Au2Zn", "space_group": "Pnma", "property": "electric field gradients and quadrupole couplings", "method": {"name": "r²SCAN", "program": "dft", "known_error": "These runs use's own PAW data, which differ from the ground state's."}, "notes": ["The gradients are for atoms at rest. Vzz is the tensor's principal value of largest size. A coupling is the size of eQVzz/h, for the isotope's tabulated quadrupole moment Q (Stone, IAEA, INDC(NDS)-0833, 2021). A site's number counts its element's sites in the structure's order.", "Spin–orbit coupling is left out, which can move the gradients at and beside Au. In our tests it moved some heavy elements' by next to nothing, and Bi's in Bi₂Se₃ by over half."], "caution": "Some of these results are doubtful; see the notes after them.", "structure": {"cell": {"a": 13.182, "b": 4.56, "c": 13.851}, "sites": [["Ba", "4c", 0.0576, 0.25, 0.1214], ["Ba", "4c", 0.2071, 0.25, 0.8071], ["Ba", "4c", 0.3727, 0.25, 0.0567], ["Au", "4c", 0.3053, 0.25, 0.4801], ["Au", "4c", 0.4726, 0.25, 0.8142], ["Zn", "4c", 0.1158, 0.25, 0.3627]], "relaxed_in": "r²SCAN", "starting_structure": "a calculated one from the Alexandria database"}, "values": {"sites": {"Ba1": {"Vzz_1e21_V_per_m2": -5.88, "asymmetry": 0.78, "isotope": "137Ba", "quadrupole_coupling_size_MHz": 33.6, "highest_NQR_line_MHz": 18.4}, "Ba2": {"Vzz_1e21_V_per_m2": -5.4, "asymmetry": 0.69, "isotope": "137Ba", "quadrupole_coupling_size_MHz": 30.8, "highest_NQR_line_MHz": 16.6}, "Ba3": {"Vzz_1e21_V_per_m2": 6.62, "asymmetry": 0.61, "isotope": "137Ba", "quadrupole_coupling_size_MHz": 37.8, "highest_NQR_line_MHz": 20.0}, "Au1": {"Vzz_1e21_V_per_m2": -15.3, "asymmetry": 0.36, "Vzz_axis": "towards a neighbouring Zn", "isotope": "197Au", "quadrupole_coupling_size_MHz": 202, "highest_NQR_line_MHz": 103}, "Au2": {"Vzz_1e21_V_per_m2": 15.0, "asymmetry": 0.79, "Vzz_axis": "at 84° to its shortest bond (to Zn)", "isotope": "197Au", "quadrupole_coupling_size_MHz": 198, "highest_NQR_line_MHz": 109}, "Zn": {"Vzz_1e21_V_per_m2": 4.17, "asymmetry": 0.3, "isotope": "67Zn", "quadrupole_coupling_size_MHz": 12.3, "highest_NQR_line_MHz": 3.63}}}, "ground_state": {"method": "r²SCAN", "program": "dft", "energy_above_hull_meV_per_atom": 16, "magnetic_order": "none"}, "notes_on_the_results": {"notes": ["By Löwdin's projections in the DFT code, Au1's d orbitals hold 9.71 electrons, and dxy + dx²−y² − (dxz + dyz)/2 − dz² is 0.00, with z along the axis of Vzz; Au2's d orbitals hold 9.73 electrons, and dxy + dx²−y² − (dxz + dyz)/2 − dz² is −0.01, with z along the axis of Vzz. These counts move charge from anions to cations, so they compare only between sites with like neighbours, and to about 0.03 electron. A positive imbalance makes Vzz more positive, but uneven p orbitals, which aren't counted, often outweigh it.", "The gradient at Au1 and Au2 is less sure than the known error says. Those of linear gold(I) were 11 to 38% too small, and those of square-planar gold(III) up to 1.9 mm/s off, most of all where the measured one is near zero.", "At Ba1, Ba2, Ba3 and Zn, a coarser mesh of k-points may change the gradient by up to a quarter, or by 0.04 × 10²¹ V/m² where it is small."]}, "run_times": {"this_property": ["r²SCAN single point with electric field gradients (24 atoms, 264 k-points): 76 s on 16 vCPUs (Intel Xeon).", "r²SCAN single point with electric field gradients on a coarser k-mesh as a check (24 atoms, 108 k-points): 48 s on 4 vCPUs (Intel Xeon).", "r²SCAN single point (24 atoms, 108 k-points): 35 s on 16 vCPUs (AMD EPYC).", "Together these used 33 vCPU-minutes."]}}